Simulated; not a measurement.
{"material": "amorphous Al₀.₈Si₀.₂O₁.₆ on monolayer WSe₂", "family": "amorphous insulators on monolayer channels", "design": {"channel": "WSe2", "host": "Al", "guest": "Si", "share": 0.2, "nitrogen": 0}, "what": "one periodic stack of amorphous Al₀.₈Si₀.₂O₁.₆ and monolayer WSe₂, with two interfaces", "formula": "Al44W12H8O92Se24Si11", "method": "A stack is periodic, with one perfect trigonal prismatic sheet of 12 formula units between the two faces of a film of the insulator. The film was melted and quenched alone by the learned potential PET-MAD, with every mass set to 25 u, and four hydrogens on each face, which extra anions balance (two H₂O in an oxide). Restraints kept it within 21 Å, the anions apart, and each hydrogen on an anion near its face. That potential, with D3's dispersion, laid the sheet on the film and set the stack's height. Then r²SCAN+rVV10 relaxed its atoms for up to about eight steps at Γ, and r²SCAN at one other k-point lined up the sheet and the film's middle by the potentials at their atoms. The insulator's edges are medians over 6 cells of the glass alone, which PET-MAD quenched and r²SCAN relaxed. They are from PBE0 with 1/ε∞ of exact exchange, in one snapshot of PET-MAD's zero-point and 300 K vibrations. The sheet is cut from the 2H crystal, as r²SCAN+rVV10 relaxes that. Its edges are the free sheet's in HSE06, each moved as spin–orbit coupling moves r²SCAN's. The code is our DFT code, but for the crystal, the spin–orbit shifts and the glass's ε∞, which are VASP's.", "check_against_measurements": {"summary": "This method failed its check, against 20 barriers for holes by photoemission on MoS₂ and WS₂ of one or more layers. A change of insulator was 1.31 eV off (root mean square), where 0.5 was allowed and predicting no change gives 1.28. The values were 1.0 eV off, and the worst, one each of TiO₂ and ZnO, 2.5 eV. Three changes of channel on silica were 0.95 eV off, against 0.57. Six conduction edges by internal photoemission were from 0.4 eV too low to 1.4 eV too high. These figures are from before hydrogen was tethered to the anions in the melt. The channel's gap, which the barrier for electrons subtracts, is unchecked, as are the density, the permittivity and the bonds.", "properties": {}}, "caveats": ["The barriers rest on the dipoles of the film's faces, which the potential and the assumed amount of hydrogen set, and the standard errors leave that out. The potential feels no long-range field, and nothing keeps a film unpolarised. So a stack's barriers are for the film's middle, between faces whose own can differ by 2 eV. An insulator that is grown on a sheet may meet it quite differently, and its screening of the sheet's gap isn't included.", "A stack has a gap if r²SCAN gives it over 0.3 eV at its one k-point. The others are averaged in, and the mean is unsound if they are the majority.", "By our own rule, a cell is partly crystallised if its cations' strongest Bragg peak is over half a perfect crystal's. Glassy ones have 0.15 to 0.4 of it, and some lie between.", "The hybrid's gaps of these glasses can miss those of real films by about 2 eV either way. Silica's is 9.9 eV against a measured 8.9 (Afanas'ev and Stesmans, 2000).", "The quick quench leaves defects in some films, such as molecules of water, or silicon with under four anions."], "this_stack": {"electron_barrier_ev": 1.588, "hole_barrier_ev": 4.182, "r2scan_gap_at_one_k_point_ev": 2.273}, "mean_of_all_stacks": {"electron_barrier_ev": 1.644, "hole_barrier_ev": 4.126, "percent_with_a_gap": 100.0}, "partly_crystallised": false, "strongest_bragg_peak_of_the_cations": 0.267, "closest_pair_across_without_hydrogen": {"atoms": "Se–O", "angstrom": 3.0}, "hydrogens_on_no_anion": 0, "oxygens_with_two_or_more_hydrogens": 1, "silicons_with_under_four_anions": 0, "quench_ps": 14.1, "structure_from_learned_potential": {"lattice_angstrom": [[11.424, 0.0, 0.0], [-5.712, 9.894, 0.0], [0.0, 0.0, 26.177]], "sites_fractional": [["W", 0.1978, 0.677, 0.0572], ["Se", 0.8648, 0.3439, 0.9939], ["Se", 0.8632, 0.3429, 0.1197], ["W", 0.364, 0.0102, 0.0554], ["Se", 0.033, 0.6776, 0.9938], ["Se", 0.0304, 0.6771, 0.1206], ["W", 0.1962, 0.176, 0.0553], ["Se", 0.8646, 0.8431, 0.9926], ["Se", 0.8634, 0.8435, 0.1196], ["W", 0.3635, 0.5102, 0.0558], ["Se", 0.0297, 0.1767, 0.9922], ["Se", 0.0308, 0.176, 0.1196], ["W", 0.5304, 0.8438, 0.0558], ["Se", 0.1968, 0.5109, 0.9929], ["Se", 0.1978, 0.5096, 0.1203], ["W", 0.5296, 0.3432, 0.055], ["Se", 0.1967, 0.009, 0.9921], ["Se", 0.1983, 0.0112, 0.1191], ["W", 0.697, 0.6774, 0.0559], ["Se", 0.3632, 0.3437, 0.9917], ["Se", 0.3624, 0.3421, 0.1183], ["W", 0.8637, 0.0102, 0.056], ["Se", 0.5304, 0.6768, 0.9921], ["Se", 0.5302, 0.6772, 0.1189], ["W", 0.6965, 0.1756, 0.0558], ["Se", 0.3627, 0.8422, 0.9925], ["Se", 0.3651, 0.8453, 0.1199], ["W", 0.8652, 0.5113, 0.0564], ["Se", 0.5308, 0.1767, 0.9916], ["Se", 0.5307, 0.178, 0.1181], ["W", 0.0312, 0.8435, 0.0564], ["Se", 0.6985, 0.511, 0.9925], ["Se", 0.6963, 0.5094, 0.1188], ["W", 0.0313, 0.3431, 0.0565], ["Se", 0.6971, 0.0096, 0.9921], ["Se", 0.6968, 0.01, 0.1195], ["O", 0.0203, 0.5537, 0.6443], ["Al", 0.7313, 0.0811, 0.4843], ["Si", 0.6394, 0.481, 0.5958], ["Si", 0.9062, 0.7094, 0.2949], ["O", 0.3066, 0.0471, 0.3097], ["O", 0.2869, 0.4279, 0.2675], ["O", 0.387, 0.6818, 0.4318], ["O", 0.8067, 0.3842, 0.5055], ["Al", 0.9885, 0.4022, 0.6026], ["O", 0.4344, 0.5655, 0.7308], ["O", 0.5595, 0.1583, 0.3345], ["O", 0.8096, 0.566, 0.6011], ["Al", 0.7534, 0.7791, 0.7663], ["O", 0.4662, 0.6831, 0.2484], ["O", 0.0863, 0.6008, 0.828], ["Si", 0.4696, 0.665, 0.387], ["Al", 0.8978, 0.965, 0.3483], ["Al", 0.2441, 0.8879, 0.4283], ["Al", 0.4574, 0.6304, 0.7971], ["O", 0.2016, 0.3669, 0.7832], ["O", 0.8535, 0.5765, 0.7018], ["Al", 0.5645, 0.6656, 0.5414], ["O", 0.1152, 0.9077, 0.4565], ["O", 0.6885, 0.7707, 0.4943], ["O", 0.0163, 0.7899, 0.6402], ["O", 0.5204, 0.4947, 0.2087], ["Al", 0.4462, 0.0301, 0.2923], ["O", 0.429, 0.2579, 0.6929], ["O", 0.1038, 0.3023, 0.3601], ["O", 0.8538, 0.6733, 0.4325], ["O", 0.8605, 0.9075, 0.4138], ["O", 0.6685, 0.5973, 0.7566], ["O", 0.3654, 0.5174, 0.3613], ["Al", 0.1265, 0.4662, 0.8099], ["O", 0.4179, 0.0606, 0.746], ["O", 0.5851, 0.984, 0.2732], ["Al", 0.5858, 0.6024, 0.6995], ["Si", 0.0632, 0.8428, 0.5151], ["O", 0.2746, 0.6786, 0.6258], ["Al", 0.1812, 0.7309, 0.3195], ["Al", 0.7919, 0.3338, 0.4361], ["O", 0.5927, 0.3805, 0.3674], ["O", 0.2278, 0.2976, 0.6841], ["O", 0.7146, 0.1312, 0.8026], ["Al", 0.6961, 0.2747, 0.5538], ["Al", 0.2684, 0.5803, 0.5723], ["O", 0.1522, 0.1021, 0.8329], ["Al", 0.3958, 0.0309, 0.8134], ["O", 0.8226, 0.3259, 0.3628], ["Al", 0.1867, 0.2864, 0.6181], ["O", 0.5832, 0.9491, 0.4571], ["Al", 0.8642, 0.1254, 0.5956], ["O", 0.9445, 0.1273, 0.7912], ["Al", 0.1045, 0.2186, 0.8202], ["Al", 0.8091, 0.8908, 0.5453], ["O", 0.6011, 0.3275, 0.5861], ["O", 0.104, 0.346, 0.8649], ["O", 0.3485, 0.8416, 0.2981], ["O", 0.6152, 0.7983, 0.7956], ["O", 0.8201, 0.0508, 0.5309], ["O", 0.6665, 0.7819, 0.5884], ["Al", 0.5903, 0.9429, 0.7891], ["O", 0.7156, 0.0208, 0.637], ["O", 0.583, 0.5279, 0.5483], ["O", 0.5917, 0.9539, 0.7234], ["O", 0.7089, 0.7845, 0.6978], ["Al", 0.7431, 0.7308, 0.4357], ["O", 0.2091, 0.7514, 0.7205], ["O", 0.1091, 0.1507, 0.4357], ["Al", 0.7407, 0.4931, 0.7501], ["O", 0.3748, 0.0519, 0.4174], ["O", 0.8146, 0.641, 0.2456], ["Si", 0.4429, 0.5321, 0.2528], ["O", 0.8199, 0.3496, 0.8747], ["O", 0.9167, 0.6496, 0.8926], ["O", 0.5872, 0.5142, 0.6483], ["O", 0.8226, 0.2685, 0.5913], ["O", 0.5831, 0.6191, 0.4038], ["O", 0.9581, 0.5012, 0.435], ["Si", 0.6786, 0.0806, 0.6873], ["O", 0.8456, 0.0799, 0.3383], ["O", 0.8939, 0.9774, 0.6067], ["O", 0.5454, 0.5227, 0.2986], ["Al", 0.6925, 0.3319, 0.3268], ["O", 0.6371, 0.3086, 0.7502], ["O", 0.2806, 0.4413, 0.5884], ["O", 0.0769, 0.7958, 0.2882], ["Si", 0.8683, 0.2049, 0.7727], ["O", 0.4183, 0.6877, 0.5335], ["O", 0.1057, 0.034, 0.2358], ["O", 0.1588, 0.0247, 0.7309], ["Al", 0.4381, 0.797, 0.4798], ["Al", 0.9571, 0.6323, 0.3986], ["O", 0.4828, 0.5498, 0.8473], ["O", 0.955, 0.3628, 0.7857], ["Al", 0.4805, 0.2031, 0.3841], ["O", 0.088, 0.0613, 0.3447], ["O", 0.5167, 0.1741, 0.8428], ["O", 0.2793, 0.9943, 0.659], ["O", 0.1412, 0.757, 0.3852], ["Al", 0.1468, 0.9513, 0.6166], ["O", 0.9524, 0.9001, 0.5132], ["O", 0.2128, 0.8967, 0.7992], ["Al", 0.9012, 0.2256, 0.3729], ["O", 0.597, 0.1559, 0.6711], ["Al", 0.6822, 0.2785, 0.8217], ["Si", 0.9196, 0.6299, 0.6469], ["O", 0.4261, 0.891, 0.8151], ["O", 0.7816, 0.4678, 0.8107], ["Al", 0.4887, 0.4537, 0.3609], ["Al", 0.0839, 0.9645, 0.7922], ["O", 0.1589, 0.5704, 0.3177], ["O", 0.8797, 0.8293, 0.3138], ["O", 0.1771, 0.9292, 0.5545], ["O", 0.3423, 0.8783, 0.4792], ["O", 0.5403, 0.7873, 0.3482], ["O", 0.6076, 0.2245, 0.4349], ["O", 0.8864, 0.5948, 0.3365], ["O", 0.8259, 0.1834, 0.7123], ["O", 0.1759, 0.1238, 0.6198], ["O", 0.6677, 0.3632, 0.2634], ["Al", 0.2492, 0.9311, 0.7207], ["Al", 0.9733, 0.5252, 0.5033], ["Al", 0.7449, 0.879, 0.6423], ["Al", 0.0093, 0.9821, 0.451], ["O", 0.2982, 0.6247, 0.8006], ["O", 0.0846, 0.5024, 0.5483], ["Al", 0.5007, 0.0578, 0.4644], ["O", 0.1696, 0.5071, 0.7051], ["O", 0.0241, 0.2679, 0.6132], ["O", 0.0114, 0.6873, 0.5166], ["O", 0.3372, 0.2764, 0.3758], ["Si", 0.1706, 0.2045, 0.3793], ["O", 0.8438, 0.2037, 0.4396], ["Al", 0.2153, 0.458, 0.322], ["Al", 0.6514, 0.5029, 0.2483], ["Si", 0.519, 0.1989, 0.7122], ["O", 0.485, 0.1339, 0.2322], ["Al", 0.9177, 0.5312, 0.8523], ["Al", 0.143, 0.9845, 0.2925], ["O", 0.914, 0.8479, 0.7877], ["Al", 0.2557, 0.1528, 0.6825], ["Al", 0.4859, 0.8096, 0.2892], ["O", 0.6156, 0.1202, 0.5203], ["Al", 0.2642, 0.4325, 0.7227], ["Si", 0.1797, 0.633, 0.6753], ["Al", 0.2411, 0.745, 0.7984], ["H", 0.5639, 0.2316, 0.2423], ["H", 0.4092, 0.145, 0.223], ["H", 0.0269, 0.9759, 0.2161], ["H", 0.6723, 0.0322, 0.2902], ["H", 0.4292, 0.4539, 0.8519], ["H", 0.8393, 0.6611, 0.8894], ["H", 0.0382, 0.3239, 0.8915], ["H", 0.8075, 0.3181, 0.9096]]}, "structure_after_r2scan": {"lattice_angstrom": [[11.424, 0.0, 0.0], [-5.712, 9.894, 0.0], [0.0, 0.0, 26.177]], "sites_fractional": [["W", 0.2584, 0.6505, 0.0525], ["Se", 0.9263, 0.3184, 0.9892], ["Se", 0.9253, 0.3175, 0.1158], ["W", 0.4254, 0.9842, 0.0516], ["Se", 0.0922, 0.6504, 0.9885], ["Se", 0.0918, 0.6512, 0.1163], ["W", 0.2581, 0.15, 0.0513], ["Se", 0.9249, 0.8186, 0.9891], ["Se", 0.9259, 0.8184, 0.1162], ["W", 0.4261, 0.4844, 0.0523], ["Se", 0.0913, 0.1509, 0.988], ["Se", 0.0926, 0.151, 0.1158], ["W", 0.592, 0.8178, 0.0519], ["Se", 0.2598, 0.4849, 0.9886], ["Se", 0.2599, 0.4843, 0.1165], ["W", 0.5911, 0.3165, 0.0521], ["Se", 0.2581, 0.9832, 0.9876], ["Se", 0.2591, 0.9841, 0.1154], ["W", 0.7581, 0.6514, 0.0527], ["Se", 0.4255, 0.3176, 0.9878], ["Se", 0.4234, 0.3152, 0.1154], ["W", 0.925, 0.985, 0.0523], ["Se", 0.5924, 0.6511, 0.9882], ["Se", 0.5918, 0.6524, 0.1159], ["W", 0.7579, 0.1502, 0.0521], ["Se", 0.4245, 0.8165, 0.9881], ["Se", 0.4256, 0.8182, 0.1159], ["W", 0.9249, 0.4853, 0.0525], ["Se", 0.592, 0.151, 0.9879], ["Se", 0.5917, 0.1501, 0.1158], ["W", 0.092, 0.8172, 0.052], ["Se", 0.7573, 0.4844, 0.9891], ["Se", 0.7569, 0.4836, 0.1164], ["W", 0.0935, 0.318, 0.0524], ["Se", 0.7586, 0.9842, 0.9881], ["Se", 0.7578, 0.9841, 0.1161], ["O", 0.0073, 0.5655, 0.6461], ["Al", 0.7117, 0.1065, 0.4805], ["Si", 0.6273, 0.4935, 0.597], ["Si", 0.8901, 0.7108, 0.2946], ["O", 0.2921, 0.0432, 0.3213], ["O", 0.2714, 0.4248, 0.2691], ["O", 0.3752, 0.6864, 0.4329], ["O", 0.799, 0.3887, 0.5073], ["Al", 0.9733, 0.4114, 0.6049], ["O", 0.4219, 0.5758, 0.7318], ["O", 0.533, 0.1377, 0.3371], ["O", 0.7969, 0.5776, 0.6037], ["Al", 0.7424, 0.7924, 0.7664], ["O", 0.4516, 0.6754, 0.2467], ["O", 0.0764, 0.6109, 0.829], ["Si", 0.4503, 0.662, 0.3875], ["Al", 0.8708, 0.959, 0.3453], ["Al", 0.2305, 0.8989, 0.4304], ["Al", 0.4466, 0.6422, 0.7979], ["O", 0.1868, 0.3755, 0.7836], ["O", 0.8413, 0.5866, 0.7046], ["Al", 0.5485, 0.6743, 0.5419], ["O", 0.0946, 0.911, 0.4566], ["O", 0.6683, 0.7774, 0.4932], ["O", 0.0032, 0.801, 0.6428], ["O", 0.5038, 0.4802, 0.2114], ["Al", 0.4297, 0.0197, 0.2911], ["O", 0.4176, 0.2688, 0.6941], ["O", 0.0795, 0.3012, 0.3562], ["O", 0.833, 0.6706, 0.4356], ["O", 0.8399, 0.8998, 0.4101], ["O", 0.6566, 0.6105, 0.7576], ["O", 0.3441, 0.5119, 0.3637], ["Al", 0.1167, 0.4772, 0.8115], ["O", 0.4066, 0.0721, 0.7477], ["O", 0.5615, 0.9744, 0.269], ["Al", 0.5735, 0.6146, 0.7004], ["Si", 0.0417, 0.8505, 0.516], ["O", 0.2625, 0.6887, 0.6268], ["Al", 0.1616, 0.7311, 0.3208], ["Al", 0.7988, 0.3438, 0.4371], ["O", 0.5484, 0.3499, 0.3707], ["O", 0.2154, 0.3076, 0.685], ["O", 0.7017, 0.1427, 0.8051], ["Al", 0.6783, 0.2809, 0.5555], ["Al", 0.2542, 0.5889, 0.5735], ["O", 0.1409, 0.1118, 0.8341], ["Al", 0.3825, 0.0414, 0.8152], ["O", 0.8093, 0.33, 0.3632], ["Al", 0.1704, 0.2945, 0.6194], ["O", 0.5672, 0.9555, 0.4597], ["Al", 0.8465, 0.1368, 0.5941], ["O", 0.9311, 0.1381, 0.7946], ["Al", 0.0933, 0.2288, 0.8223], ["Al", 0.7871, 0.9061, 0.5427], ["O", 0.5882, 0.3403, 0.5875], ["O", 0.0991, 0.3595, 0.8665], ["O", 0.3266, 0.8371, 0.2952], ["O", 0.6042, 0.8104, 0.7959], ["O", 0.7969, 0.0661, 0.5292], ["O", 0.6486, 0.7952, 0.5876], ["Al", 0.5781, 0.9547, 0.7909], ["O", 0.7056, 0.0339, 0.6391], ["O", 0.5742, 0.5408, 0.5484], ["O", 0.5797, 0.9664, 0.7253], ["O", 0.6983, 0.7967, 0.6974], ["Al", 0.7225, 0.7288, 0.4368], ["O", 0.198, 0.7626, 0.721], ["O", 0.0833, 0.1461, 0.4305], ["Al", 0.7289, 0.5057, 0.7536], ["O", 0.3609, 0.0692, 0.4229], ["O", 0.7985, 0.6279, 0.2472], ["Si", 0.4278, 0.5244, 0.2533], ["O", 0.8044, 0.3616, 0.8777], ["O", 0.9292, 0.6694, 0.8947], ["O", 0.572, 0.5275, 0.6485], ["O", 0.8065, 0.2799, 0.5942], ["O", 0.5644, 0.6158, 0.4039], ["O", 0.9537, 0.5144, 0.4372], ["Si", 0.6682, 0.093, 0.6893], ["O", 0.8243, 0.0785, 0.3374], ["O", 0.8771, 0.9891, 0.6033], ["O", 0.5287, 0.5179, 0.3011], ["Al", 0.6603, 0.3095, 0.3334], ["O", 0.6245, 0.3216, 0.7532], ["O", 0.2657, 0.4493, 0.5897], ["O", 0.0625, 0.8022, 0.2884], ["Si", 0.8558, 0.2164, 0.7757], ["O", 0.4013, 0.6935, 0.534], ["O", 0.1633, 0.0597, 0.2343], ["O", 0.1484, 0.0365, 0.7321], ["Al", 0.4248, 0.8045, 0.4804], ["Al", 0.9457, 0.6427, 0.4017], ["O", 0.4736, 0.5639, 0.8481], ["O", 0.9439, 0.3746, 0.788], ["Al", 0.4066, 0.1714, 0.3675], ["O", 0.0622, 0.0583, 0.3388], ["O", 0.5022, 0.1843, 0.8449], ["O", 0.2667, 0.0049, 0.6598], ["O", 0.1301, 0.7681, 0.3861], ["Al", 0.1326, 0.9615, 0.6181], ["O", 0.9289, 0.9058, 0.5115], ["O", 0.2007, 0.9066, 0.7997], ["Al", 0.8847, 0.2258, 0.3717], ["O", 0.5878, 0.17, 0.6736], ["Al", 0.6685, 0.2914, 0.8254], ["Si", 0.907, 0.6407, 0.6496], ["O", 0.4133, 0.9015, 0.8164], ["O", 0.7693, 0.4816, 0.8145], ["Al", 0.468, 0.4477, 0.3626], ["Al", 0.0729, 0.9747, 0.7933], ["O", 0.1446, 0.5734, 0.3189], ["O", 0.8566, 0.8296, 0.3079], ["O", 0.1552, 0.9407, 0.5549], ["O", 0.3246, 0.8819, 0.4797], ["O", 0.5146, 0.7794, 0.3462], ["O", 0.631, 0.2077, 0.44], ["O", 0.8795, 0.6092, 0.3397], ["O", 0.8147, 0.1949, 0.7152], ["O", 0.1608, 0.1328, 0.6213], ["O", 0.6408, 0.3488, 0.27], ["Al", 0.2387, 0.9425, 0.7217], ["Al", 0.9614, 0.5351, 0.5059], ["Al", 0.7323, 0.8906, 0.6414], ["Al", 0.9849, 0.9808, 0.449], ["O", 0.2872, 0.6353, 0.8009], ["O", 0.0715, 0.5128, 0.551], ["Al", 0.485, 0.0663, 0.4673], ["O", 0.1565, 0.5161, 0.7048], ["O", 0.0081, 0.2759, 0.6136], ["O", 0.9941, 0.6958, 0.519], ["O", 0.3035, 0.2668, 0.3686], ["Si", 0.1398, 0.2001, 0.3742], ["O", 0.8568, 0.2174, 0.4393], ["Al", 0.199, 0.4593, 0.3219], ["Al", 0.6344, 0.4917, 0.2519], ["Si", 0.5083, 0.2115, 0.7146], ["O", 0.448, 0.1258, 0.2345], ["Al", 0.909, 0.5415, 0.8549], ["Al", 0.1346, 0.9874, 0.2935], ["O", 0.9032, 0.8592, 0.7874], ["Al", 0.2445, 0.1637, 0.6834], ["Al", 0.4626, 0.7998, 0.2864], ["O", 0.5861, 0.1223, 0.5269], ["Al", 0.2514, 0.4427, 0.7236], ["Si", 0.1675, 0.6439, 0.6762], ["Al", 0.2296, 0.7554, 0.8004], ["H", 0.5274, 0.2221, 0.2446], ["H", 0.3681, 0.1314, 0.2253], ["H", 0.0929, 0.0389, 0.2099], ["H", 0.6521, 0.0259, 0.2828], ["H", 0.4073, 0.4772, 0.8609], ["H", 0.8522, 0.6804, 0.9003], ["H", 0.0528, 0.3462, 0.8986], ["H", 0.8154, 0.3131, 0.9056]]}, "definitions": "The barrier for holes is the channel's valence edge less the insulator's, and that for electrons is the insulator's conduction edge less the channel's. By our own rule, the glass's valence edge passes over one filled level for every 20 anions, which in oxides usually puts it 0.2 to 0.7 eV under the highest, and with nitrogen can put it further. Its conduction edge passes over up to as many empty levels that are spread over fewer than ten atoms.", "run_times": ["r²SCAN and HSE06 on the channel in our DFT code, 2 runs (3 to 12 atoms): 24 to 45 s each on 16 vCPUs (AMD EPYC, Intel Xeon).", "melt, quench and vibrations of the glass with PET-MAD, 6 runs (117 atoms): 1,820 to 1,961 s each on 4 vCPUs (AMD EPYC).", "r²SCAN relaxation of the glass in our DFT code, 6 runs (117 atoms): 81 to 266 s each on 16 vCPUs (AMD EPYC).", "levels of the glass in our DFT code, once with HSE06 and twice with dielectric-dependent PBE0, 6 runs (117 atoms): 115 to 319 s each on 16 vCPUs (AMD EPYC).", "melt and quench of the film with PET-MAD, 16 runs (155 atoms): 1,679 to 3,395 s each on 4 vCPUs (AMD EPYC, Intel Xeon).", "relaxation of the sheet on the film with PET-MAD and D3, 16 runs (191 atoms): 512 to 1,064 s each on 4 vCPUs (AMD EPYC).", "r²SCAN+rVV10 relaxation of the stack in our DFT code, 16 runs (191 atoms): 76 to 175 s each on 16 vCPUs (AMD EPYC, Intel Xeon)."]}